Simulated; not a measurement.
{"formula": "C6H10N4O4", "space_group": "P-1", "property": "band gap", "method": {"name": "HSE06, without phonons or spin–orbit coupling, but for the values that name the coupling", "program": "dft", "known_error": ""}, "notes": ["Coordinates of k are in the reciprocal axes of the conventional cell."], "values": {"band_gap_eV": 3.07, "gap_type": "indirect, but nearly direct", "valence_top_at": "zone-boundary point k = (0.5, 0, 0.5)", "conduction_bottom_at": "zone-boundary point k = (0, 0, 0.5)", "least_direct_gap_eV": 3.1, "least_direct_gap_at": "zone-boundary point k = (0, 0, 0.5)", "band_gap_with_spin_orbit_eV": 3.07}, "structure": {"cell": {"a": 7.06, "b": 7.341, "c": 8.51, "alpha": 88.39, "beta": 85.49, "gamma": 68.49}, "sites": [["C", "2i", 0.1495, 0.1106, 0.1085], ["C", "2i", 0.1569, 0.574, 0.2419], ["C", "2i", 0.185, 0.8836, 0.3153], ["C", "2i", 0.248, 0.6276, 0.5072], ["C", "2i", 0.2735, 0.9509, 0.5523], ["C", "2i", 0.2928, 0.7596, 0.6097], ["H", "2i", -0.0038, 0.6298, 0.2177], ["H", "2i", 0.0408, 0.2363, 0.1731], ["H", "2i", 0.1146, 0.1135, 0.9867], ["H", "2i", 0.1976, 0.4292, 0.294], ["H", "2i", 0.2508, 0.5691, 0.1332], ["H", "2i", 0.3048, 0.1037, 0.1172], ["H", "2i", 0.2929, 0.2129, 0.5957], ["H", "2i", 0.3544, 0.0407, 0.7498], ["H", "2i", 0.3823, 0.423, 0.823], ["H", "2i", 0.4774, 0.2916, 0.9657], ["O", "2i", 0.1313, 0.9317, 0.1715], ["O", "2i", 0.2563, 0.4629, 0.5448], ["O", "2i", 0.3937, 0.7905, 0.8476], ["O", "2i", 0.405, 0.2954, 0.8722], ["N", "2i", 0.1949, 0.6997, 0.3564], ["N", "2i", 0.2181, 0.0082, 0.4054], ["N", "2i", 0.3066, 0.0789, 0.6404], ["N", "2i", 0.3527, 0.6844, 0.7512]], "relaxed_in": "r²SCAN+rVV10", "starting_structure": "a measured one from the Crystallography Open Database"}, "ground_state": {"method": "r²SCAN+rVV10", "program": "dft", "energy_above_hull_meV_per_atom": 257, "band_gap_eV": 1.74, "magnetic_order": "none"}, "notes_on_the_results": {"notes": ["Spin–orbit coupling doesn't change the gap in r²SCAN on this structure, and so is taken not to change HSE06's.", "The remaining notes are on the crystal's structure and ground state.", "Its volume ends 9% smaller than in the measured structure from which it began. The calculation leaves out thermal and zero-point expansion.", "Another structure of this formula, a measured one (COD 4504947) in space group P-1 too, made of separate C₃H₃O₃N₃ and C₃H₇ON groups, lies 148 meV per atom below the crystal."]}, "run_times": {"this_property": ["HSE06 single point with band energies (48 atoms, 24 k-points, bands at 4 k-points): 25 s on 16 vCPUs (AMD EPYC).", "r²SCAN single point, 2 runs (48 atoms): 6 s (24 k-points) and 12 s (120 k-points) on 16 vCPUs (AMD EPYC).", "r²SCAN single point with band energies, 2 runs (48 atoms, 24 k-points): 6 s (bands at 15 k-points) and 19 s (bands at 105 k-points) on 16 vCPUs (AMD EPYC).", "r²SCAN+SOC single point with band energies (48 atoms, 24 k-points, with a search for the band edges over many further k-points): 13 s on 16 vCPUs (AMD EPYC).", "Together these used 22 vCPU-minutes.", "Of these, the runs added for a study of the band edges with spin–orbit coupling (methods run: r²SCAN, r²SCAN+SOC) used 15 vCPU-minutes.", "A calculation may also rest on runs that weren't added for it."]}}